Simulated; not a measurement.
{"formula": "Sr4MnFe3O12", "space_group": "Im-3m", "property": "orbital make-up of the electronic states", "method": {"name": "r²SCAN+U (U = 1.7 eV on Mn and 2.5 eV on Fe), with Löwdin's projections of the states", "program": "our DFT code", "known_error": "In our tests on eleven compounds of Cr to Ni, VASP's U, which acts on other orbitals than our DFT code's, gave the d states 1 to 9 points more of the valence edge, in one made the lowest empty state another band's, and moved the d states' centre up by up to 0.4 eV and the anion's p down by up to 0.6 in the five where those were compared, while another choice of orbitals often changes a share by 10 to 60% of itself."}, "notes": ["Our DFT code projects the states on free atoms' orbitals, made orthogonal by Löwdin's method, and our own script averages over energy, so counts and shares are approximate.", "A shell's centre is the mean energy of the middle 80% of its filled states, over all its element's atoms, and its marks are the means around their 10% and 90% points. Its count includes its share of the bonds, so a formally empty shell has one too.", "What a shell has below the lowest energy that is counted, as in the 2s bands of N, O and F, is left out, so its count can be short.", "Energies are from the Fermi level, and states are counted down to −12 eV. A shell may have gaps between its marks, so its centre is a mean and needn't be a level. Weight in a distant band can pull a mark far out, and the centre too.", "The U lowers the filled states of the shell that it acts on and raises the empty ones, so these figures depend on its size.", "Densities of states are of both spins, and are converged to about 5%, except beside narrow peaks and in dips. Those at the Fermi level are averaged over about 0.1 eV, so beside a steep edge they take in its tail.", "The rest of the states lies in shells that aren't named, such as most elements' outer s, or in no orbital, as between the atoms. Most metals' empty p shells aren't projected on, so their neighbours' counts and shares take in part of that weight.", "The empty d shell of Sr is projected on for the shares, and not for the counts.", "The d shell of Sr is wide enough to take in part of the neighbours' states, so its weight at the Fermi level can be too high.", "The remaining notes are on the crystal's structure and ground state.", "r²SCAN+U can choose the wrong magnetic order, or give one to a crystal that really has none."], "caution": "The crystal's structure or ground state is in some doubt; see the notes after the results.", "values": {"filled_shells": {"Mn 3d": {"electrons_per_atom": 4.8, "centre_eV": -3.89, "lower_mark_eV": -5.4, "upper_mark_eV": -1.0}, "Fe 3d": {"electrons_per_atom": 5.6, "centre_eV": -5.94, "lower_mark_eV": -7.2, "upper_mark_eV": -2.2}, "O 2p": {"electrons_per_atom": 5.1, "centre_eV": -2.47, "lower_mark_eV": -5.4, "upper_mark_eV": -0.7}}, "states_at_the_fermi_level_per_eV_per_atom": 0.16, "mean_states_per_eV_per_atom_in_ranges_from_the_fermi_level": {"−1.5 to 0 eV": 0.81, "−0.3 to 0 eV": 0.28, "0 to 0.3 eV": 0.11, "0 to 1.5 eV": 0.11}, "shares_at_the_fermi_level_percent": {"O 2p": 82, "Fe 3d": 11, "Mn 3d": 3, "Sr 4d": 1, "the rest": 3}, "states_at_the_fermi_level_per_eV_per_atom_of_its_element": {"Sr 4d": 0.005, "Mn 3d": 0.084, "Fe 3d": 0.11, "O 2p": 0.22}}, "structure": {"cell": {"a": 7.687}, "sites": [["Sr", "8c", 0.25, 0.25, 0.25], ["Mn", "2a", 0, 0, 0], ["Fe", "6b", 0, 0.5, 0.5], ["O", "12d", 0.25, 0, 0.5], ["O", "12e", 0.2494, 0, 0]], "relaxed_in": "r²SCAN+U (U = 1.7 eV on Mn and 2.5 eV on Fe)", "starting_structure": "a calculated one from the Alexandria database"}, "ground_state": {"method": "r²SCAN+U", "program": "our DFT code", "energy_above_hull_meV_per_atom": 13, "magnetic_order": "ferromagnetic"}, "notes_on_the_results": {"notes": ["Within 1.5 eV of the Fermi level the density of states, per eV and atom and averaged over about 0.1 eV, is highest (1.24) at −1.20 eV. It stays above half of that from −2.48 to −0.53 eV, which reaches beyond those 1.5 eV. Within 1.5 eV of the Fermi level it is lowest (0.063) at +1.15 eV.", "The remaining notes are on the crystal's structure and ground state.", "The electrons with a U may settle in several states, and this is the lowest that a search found in this cell.", "The crystal comes out as a metal with its U, which suits insulators: a U favours moments, and an order of charges or orbitals that would open a gap can be missed."]}, "run_times": {"this_property": ["Our DFT code, r²SCAN+U single point with density of states, 2 runs (20 atoms, 7×7×7 k-mesh, 12×12×12 k-mesh for the density of states, spin-polarised): 33 to 42 s each on 16 vCPUs (AMD EPYC).", "Of these, the runs added for the analysis of the shells (methods run: r²SCAN+U) used 11 vCPU-minutes.", "Of these, the runs added for the analysis of the Fermi level (methods run: r²SCAN+U) used 8.8 vCPU-minutes.", "A calculation may also rest on runs that weren't added for it."]}}